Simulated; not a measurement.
{"formula": "Mn2O2Se", "space_group": "I4/mmm", "property": "magnetic ground state among collinear orders", "method": {"name": "r²SCAN", "program": "dft", "known_error": "On oxides and halides that come out as metals without a U in our tests, it told rightly whether a magnet has a net moment or is an antiferromagnet in 25 of 44, and gave moments to 32 of 38 that have no magnetic order. Its competing phases and elements may have used any of our builds. Put on one zero, their energies agreed within 0.13 meV per atom in nine of ten, but about one magnetic run in fifty ended in another state."}, "notes": ["The moments are spins alone, and a site's is that within a sphere whose radius is about 0.4 of its atom's shortest bond.", "Plain r²SCAN's moments in the antiferromagnetic metals that we tested were about right where the measured ones are large, but 1 to 2 μB too high where those are about 2 μB or less. Plain r²SCAN also gives moments, small or large, to many metals that have no magnetic order.", "Without a U, r²SCAN can turn an insulating oxide or halide with moments into a metal.", "r²SCAN's large moments on Mn made several metals' volumes over 5% too large in our tests."], "caution": "Some of these results are doubtful; see the notes after them.", "structure": {"cell": {"a": 2.89, "c": 16.137}, "sites": [["Mn", "4e", 0, 0, 0.1692], ["O", "4e", 0, 0, 0.3172], ["Se", "2a", 0, 0, 0]], "relaxed_in": "r²SCAN", "starting_structure": "a calculated one from the Alexandria database"}, "values": {"magnetic_order": "antiferromagnetic", "kind_of_order_is_decided_in_this_method": true, "net_moment_μB_per_formula_unit": 0.0, "site_moments_μB": {"Mn": [3.83, -3.83], "O": [0.04, -0.04]}, "list_of_orders": [{"order": "the ground state's order (spins opposed in all of the Mn–Mn pairs at 2.89 Å, half at 3.31 Å, none at 4.09 Å and all at 5.46 Å)", "energy_meV_per_magnetic_atom": -124}, {"order": "spins opposed in all of the Mn–Mn pairs at 2.89 Å, half at 3.31 Å, none at 4.09 Å and none at 5.46 Å", "energy_meV_per_magnetic_atom": -94}, {"order": "spins opposed in none of the Mn–Mn pairs at 2.89 Å, none at 3.31 Å, none at 4.09 Å and all at 5.46 Å", "energy_meV_per_magnetic_atom": -32}, {"order": "spins opposed in none of the Mn–Mn pairs at 2.89 Å, all at 3.31 Å, none at 4.09 Å and all at 5.46 Å", "energy_meV_per_magnetic_atom": -27}, {"order": "parallel spins", "energy_meV_per_magnetic_atom": 0}, {"order": "spins opposed in half of the Mn–Mn pairs at 2.89 Å, half at 3.31 Å, all at 4.09 Å and all at 5.46 Å", "energy_meV_per_magnetic_atom": 63}]}, "ground_state": {"method": "r²SCAN", "program": "dft", "energy_above_hull_meV_per_atom": 116}, "notes_on_the_results": {"notes": ["By their coarse meshes of k-points, the list's energies can be several meV off.", "The crystal's relaxation began in space group P-3m1 with 5 atoms in the primitive cell, and didn't keep that symmetry, though it ended within 0.03 Å of some that it had lacked.", "Spins are opposed in all of the Mn–Mn pairs at 2.89 Å and in half at 3.31 Å. The pairs that O or Se bridges at over 140° are Mn–O–Mn at 4.09 Å (168°), all parallel; and Mn–Se–Mn at 5.46 Å (180°), all opposed.", "This is the lowest state found from 27 collinear starts. The list's distances and energies, per Mn, are from rougher runs with fewer k-points, on one structure close to the final one. With the two compared states relaxed and with the full k-points, this state lies 114 meV per Mn below parallel spins. The list leaves out further states, from +0.4 up.", "Parallel spins gain 183 meV per Mn by a distortion that changes the crystal's symmetry, to which an opposed order led, and the comparison allows for that."]}}